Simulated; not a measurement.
{"material": "an amorphous solid of 32.9% BaO, 13.3% Bi₂O₃, 53.8% SiO₂ by moles", "nominal_atomic_percent": {"Ba": 11.19, "Bi": 9.08, "O": 61.42, "Si": 18.3}, "how_its_cells_were_made": "The learned potential PET-MAD-S 1.6 cooled 6 melts of about 98 atoms (starting temperature 4000 to 4500 K) at 87 to 99 K/ps, with its pressure corrected to DFT's, to 45% of their starting temperature, and then to 300 K in a few ps. VASP, in r²SCAN+rVV10 without spin, then relaxed each glass's atoms and volume at 0 K. Springs kept the hot anions from pairing. So fast a quench leaves more disorder than a real glass has, and the composition may really crystallise or unmix.", "cell": "Number 3 of 6. One cell's values scatter about the glass's.", "atoms_in_the_cell": {"Ba": 11, "Bi": 8, "O": 59, "Si": 18}, "structure": {"method": "A learned potential's quench, last relaxed in r²SCAN+rVV10 by our DFT code.", "cubic_cell_side_angstrom": 11.681, "positions_angstrom": {"Ba": [[4.95, 2.07, 8.36], [10.86, 4.29, 11.19], [2.3, 3.03, 1.08], [10.07, 10.31, 3.94], [6.06, 7.06, 8.19], [2.71, 10.18, 8.6], [1.81, 0.5, 5.05], [2.53, 8.1, 5.14], [10.16, 10.47, 10.93], [8.53, 3.49, 2.29], [1.28, 4.18, 7.23]], "Bi": [[7.17, 7.43, 3.84], [1.54, 10.17, 1.74], [4.58, 8.38, 11.61], [7.8, 11.36, 7.04], [8.36, 3.53, 7.2], [11.06, 8.81, 7.36], [10.66, 7.21, 2.11], [11.23, 0.55, 7.83]], "O": [[4.72, 5.46, 4.93], [9.14, 3.0, 5.05], [5.88, 9.25, 9.85], [8.1, 3.88, 11.35], [6.82, 7.81, 1.73], [7.07, 5.29, 3.66], [5.59, 11.14, 7.12], [5.08, 8.51, 6.48], [11.65, 2.37, 5.95], [3.59, 10.28, 11.4], [0.36, 8.78, 9.25], [7.26, 10.08, 0.19], [3.4, 3.67, 3.56], [5.82, 3.1, 4.42], [10.73, 1.31, 3.68], [3.67, 2.52, 5.97], [7.84, 11.13, 9.47], [9.2, 7.64, 3.83], [5.9, 5.49, 10.67], [4.03, 0.87, 1.04], [1.2, 2.77, 10.41], [5.61, 0.12, 10.65], [4.29, 3.33, 10.93], [1.86, 1.54, 8.12], [9.33, 7.52, 7.9], [2.7, 8.0, 1.14], [9.76, 5.54, 1.54], [6.84, 4.79, 6.3], [10.01, 10.37, 8.14], [8.16, 5.91, 9.57], [0.13, 8.38, 0.16], [9.31, 8.73, 1.15], [1.28, 0.86, 2.32], [6.83, 3.82, 8.91], [3.56, 7.92, 9.79], [10.44, 6.91, 10.23], [3.6, 5.36, 9.36], [5.96, 0.07, 2.53], [0.9, 9.61, 3.63], [3.7, 5.74, 0.33], [3.49, 10.54, 2.7], [4.02, 1.24, 3.68], [1.34, 6.5, 10.18], [2.23, 7.0, 7.69], [1.23, 5.59, 1.35], [11.0, 2.46, 1.33], [7.39, 1.67, 7.35], [7.68, 9.93, 2.82], [7.74, 0.07, 4.65], [10.42, 5.02, 8.41], [0.68, 0.11, 9.96], [3.38, 10.41, 6.0], [2.06, 5.47, 5.1], [3.31, 6.25, 2.9], [5.68, 10.13, 4.59], [10.73, 11.4, 1.63], [9.92, 0.52, 5.99], [0.68, 10.73, 6.93], [3.17, 0.88, 10.23]], "Si": [[7.77, 9.09, 1.39], [4.37, 4.88, 10.77], [9.62, 6.31, 8.93], [2.59, 6.4, 1.41], [7.29, 4.64, 10.23], [10.31, 1.9, 5.16], [2.64, 6.71, 9.19], [1.64, 1.4, 9.73], [0.2, 7.65, 10.44], [4.35, 0.18, 2.5], [4.26, 2.61, 4.51], [11.36, 1.13, 2.13], [6.16, 4.65, 4.85], [6.68, 10.54, 10.37], [6.75, 10.97, 3.71], [4.95, 10.06, 6.08], [4.13, 0.11, 11.29], [3.28, 5.2, 4.15]]}}, "density": {"method": "The volume that VASP's r²SCAN+rVV10 gave after the learned potential's quench.", "known_error": "It was 4% from the measured density (root mean square) in 45 oxide glasses and dense films.", "g_per_cm3": 4.83}, "thermal_conductivity": {"method": "Calculated by the harmonic theory of Allen and Feldman, in r²SCAN+rVV10 without spin, by our plane-wave PAW DFT code. That relaxed the cell's atoms again at its volume, to 0.003 eV/Å, and found its force constants by perturbation theory, at 500 eV and Γ. They were interpolated to 4×4×4 wavevectors, with the long-ranged forces of the Born charges. A mode's diffusivity sums its couplings to the others by the heat flux, and we gave that sum's delta function a Gaussian's standard deviation of 1.1 meV, which is four spacings of the lower half of the modes. The modes have Bose–Einstein statistics, and the structure is frozen at every temperature. Anharmonicity, the long free paths of sound waves, any electrons' heat and a film's interfaces are left out.", "known_error": "It usually reads low, and it failed its check on films. For about 55 bulk oxide glasses at room temperature, it gave a median 0.8 of the measured value, and 0.65 to 1.1 for eight in ten. About a quarter of those were measured as diffusivities, which we multiplied by our own heat capacities. For 19 oxide and nitride films the median was 0.8 too, but that range was 0.5 to 1.6, and it predicted the changes between one laboratory's films no better than assuming none. In–Zn and In–Ga–Zn oxides read 0.45 to 0.75, and no oxide of Hf or Zr could be checked. Other temperatures are nearly unchecked, and the cold values can be much lower still, as Si₃N₄'s was at 100 K.", "at_300_k_w_per_m_k": 0.446, "along_x_y_and_z_at_300_k_w_per_m_k": [0.481, 0.408, 0.449], "by_temperature_w_per_m_k": {"100 K": 0.278, "150 K": 0.346, "200 K": 0.391, "250 K": 0.422, "300 K": 0.446, "400 K": 0.479, "500 K": 0.499, "600 K": 0.512}}, "dielectric_response": {"method": "Perturbation theory in r²SCAN+rVV10 by our DFT code, on a shifted 2×2×2 mesh, with the ions' part from the harmonic modes at Γ. One soft mode can dominate that part in a cell.", "known_error": "These weren't themselves checked against measurements. In 356 oxide cells both constants were a median 2% above those of a method in VASP, whose static constant erred by about 25% against measured oxides. That one was 1.6 to 1.8 times too high for five of nine films with much La or Zr, and only 0.4 to 0.6 of the four highest measured constants, those of Nb₂O₅, SrTa₂O₆, LaLuO₃ and a bismuth borate.", "electronic_dielectric_constant": 3.09, "static_dielectric_constant": 12.9, "mean_born_charges_e": {"Ba": 2.7, "Bi": 3.44, "O": -1.94, "Si": 3.18}}, "run_times": ["r²SCAN+rVV10 relaxation, perturbation theory with a field and Allen–Feldman sums in our DFT code (96 atoms): 552 s on 16 vCPUs (AMD EPYC)."]}